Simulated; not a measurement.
{"formula": "TaNi6Zn", "space_group": "P-6m2", "property": "Bader charges", "method": {"name": "r²SCAN, with Bader's analysis of the density", "program": "our DFT code", "known_error": "In our tests on over 100 crystals, our DFT code's and VASP's mean charges of an element differed by 0.01 e in the median, and by about 0.3 e at most, in perchlorates, where our DFT code's match a calculation with all the electrons."}, "notes": ["A Bader charge is not an oxidation state: in a salt it's usually smaller, and in an alloy it also counts how the atoms share the space.", "Our own script averages the atoms' charges, and gives any maximum of the density on a bond between two like atoms of a non-metal or metalloid to those atoms.", "Electrons between the atoms, as in an electride, count as an atom's unless the density has a maximum there.", "The values leave out spin–orbit coupling."], "structure": {"cell": {"a": 5.1, "c": 4.09}, "sites": [["Ta", "1a", 0, 0, 0], ["Ni", "3j", 0.5017, 0.4983, 0], ["Ni", "3k", 0.8276, 0.1724, 0.5], ["Zn", "1d", "1/3", "2/3", 0.5]], "relaxed_in": "r²SCAN", "starting_structure": "a calculated one, made by putting other elements into a structure from the Materials Project or the Crystallography Open Database and relaxing it with the learned potential PET-OMat"}, "values": {"mean_charges_e": {"Ta": 1.29, "Ni": -0.28, "Zn": 0.41}, "mean_basin_volumes_Å3": {"Ta": 12.6, "Ni": 11.5, "Zn": 10.5}}, "ground_state": {"method": "r²SCAN", "program": "our DFT code", "energy_above_hull_meV_per_atom": 73, "magnetic_order": "none"}, "notes_on_the_results": {"notes": ["The remaining notes are on the crystal's structure and ground state.", "The crystal lies 73 meV per atom above another structure of this formula, one built by analogy with a form of NbNi₆Zn, in space group P4/mmm."]}, "run_times": {"this_property": ["Our DFT code, r²SCAN single point with Bader charges (8 atoms, 1,200 k-points): 42 s on 4 vCPUs (AMD EPYC)."]}}